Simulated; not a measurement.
{"formula": "BaTeS3", "space_group": "Pnma", "property": "point defect", "of": {"defect": "interstitial Te"}, "method": {"name": "r²SCAN+rVV10 supercell at one k-point, searched from several starting structures in PBEsol, corrected for its size, and set against HSE06's band edges", "program": "VASP 6.6.1, with our DFT code for the band edges and the permittivity, and pydefect 0.10.1 for the correction"}, "notes": ["Charges from +4 to −4 were calculated, in a supercell of 60 atoms whose images lie 10.2 Å apart. There, at one mean-value k-point, away from Γ, VASP relaxed 27 defect structures with PBEsol, and then, with r²SCAN+rVV10, the best at each charge that the defect held. A relaxation stops, often at its first step in the second functional, once it is predicted to gain under 4 meV more in the first or 8 meV in the second, and that gain is counted. One that runs out of steps may have up to 50 meV left. The size correction (after Kumagai and Oba) uses a static permittivity of 11.0 to 17.4 by axis.", "The remaining notes are on the crystal's structure and ground state.", "The gap in r²SCAN+rVV10 is typically 20 to 30% too narrow, by our tests."], "caution": "Some of these results are doubtful; see the notes after them.", "values": {"stable_charges": null, "transition_levels": null, "formation_energy_with_fermi_level_at_valence_band_top_eV": null, "formation_energy_with_fermi_level_in_mid_gap_eV": null}, "structure": {"cell": {"a": 7.435, "b": 6.912, "c": 10.981}, "sites": [["Ba", "4c", 0.245, 0.25, 0.0869], ["Te", "4c", 0.4767, 0.25, 0.7552], ["S", "4c", 0.1309, 0.25, 0.5556], ["S", "8d", 0.1232, 0.514, 0.8416]], "relaxed_in": "r²SCAN+rVV10", "starting_structure": "a calculated one from the Materials Project"}, "ground_state": {"method": "r²SCAN+rVV10", "program": "our DFT code", "energy_above_hull_meV_per_atom": 0, "magnetic_order": "none"}, "notes_on_the_results": {"notes": ["The band edges are HSE06's, by our DFT code, 2.7 eV apart. Aligned by the mean electrostatic potential, HSE06's valence-band top lies 0.33 eV below r²SCAN+rVV10's, and its conduction-band bottom 0.25 eV above r²SCAN+rVV10's, whose gap is 2.11 eV with the supercell's settings. These values leave out spin–orbit coupling, which narrows the ground state's gap by 0.03 eV. Unless it is said below, a deep level stays put while those edges move, so its depth changes by that edge's shift.", "The defect's levels aren't settled, since at a charge of +4 and −4 the whole cell rearranged. Started from the same rearrangement, the perfect supercell gains nothing that matters in PBEsol, so the rearrangement is the defect's own, and reaches too far for this cell.", "The study goes on without counting those runs of the defect, so none of the numbers below is settled. As the Fermi level rises through the gap, the defect's charge goes from +4 to +2, then +1, then 0, then −1, then −3. (+4/+2) lies 0.13 eV above the valence-band top and 2.55 eV below the conduction-band bottom. It takes more than one electron at once (negative U), and there the charge +3 lies 0.23 eV higher. (+2/+1) lies 0.68 eV above the valence-band top and 2.00 eV below the conduction-band bottom. (+1/0) lies 0.93 eV above the valence-band top and 1.75 eV below the conduction-band bottom. (0/−1) lies 1.92 eV above the valence-band top and 0.76 eV below the conduction-band bottom. (−1/−3) lies 2.21 eV above the valence-band top and 0.47 eV below the conduction-band bottom. It takes more than one electron at once (negative U), and there the charge −2 lies 0.14 eV higher.", "At a charge of +4, it has 4 S at 2.32 to 2.80 Å, and 2 S atoms have moved 0.8 Å off their sites. At a charge of +2, it has 2 S at 2.44 to 2.49 Å, and one S atom has moved 0.9 Å away from it. At a charge of +1, with one unpaired electron and 39% of the atoms' spin on one Te, it has 2 S at 2.49 to 2.58 Å, and one S atom has moved 1.1 Å away from it. At a charge of 0, it has 1 S at 2.35 Å, and one S atom has moved 2.3 Å away from it. At a charge of −1, with one unpaired electron and 58% of the atoms' spin on two Te, it has 1 S at 2.41 Å, and one S atom has moved 2.5 Å away from it.", "Formation energy, not settled: 1.82 eV with the Fermi level in mid-gap (−0.07 eV at the valence-band top and 0.12 eV at the conduction-band bottom), under the conditions of growth that favour the defect most, with a chemical potential, counted from the element at 0 K, of 0.00 eV for Te, in equilibrium with elemental Te. Under the conditions that favour it least, it costs 0.16 eV more. Where the energy is below zero, the defect would form until it had moved the Fermi level.", "At a charge of +1 the defect can capture an electron from the conduction-band bottom, which frees 1.75 eV. Its luminescence isn't settled, since its levels aren't, so these numbers are only for information. The atoms then rearrange, by 49.0 amu^½ Å in mass-weighted distance, and give 0.36 eV to phonons, so the emission peaks at 1.39 eV. Of that relaxation, 0.13 eV is the correction for the cell's size, mostly for the ions' polarisation beyond it. The motion and its forces are only those within the cell. An atom moves by 1.5 Å or more, so that distance is too long if a like site lies nearer. By the forces that set off that motion, the phonons' mean energy is 25 meV, and so the Huang–Rhys factor is 15. That makes the band 0.22 eV wide at half its height in the cold, and 0.34 eV at 300 K. The two states' parabolas cross 1.3 eV up, which is the classical barrier to capture without light. Any error in HSE06's gap passes into these energies.", "At a charge of +4 and −4 at least one starting structure didn't settle, or rearranged the whole cell, and is left out. That near the valence-band top, and at so high a charge, (+4/+2) may not lie in the gap at all, given the error of the correction for the cell's size. The search stops at a charge of +4, though the defect has more electrons to lose. So a level may be missing, and the formation energy too high where the Fermi level is low.", "These further numbers aren't settled. States at a charge of +4 and −4 aren't counted, since the whole cell rearranged. If they are counted, then by r²SCAN+rVV10's own states, at +4, +3, +2, +1, 0, −1, −2, −3 and −4, (+4/+2) lies 0.24 eV above the valence-band top, and (−3/−4) lies 0.27 eV below the conduction-band bottom.", "Each charge's spin was chosen at a k-point that splits degenerate levels, and in PBEsol unless another came close there, so a higher one may be the true one. Only its likeliest places were calculated, so a lower one may have been missed. At a charge of 0 and −1 it has pushed one S so far that it may have taken that atom's site, and left that atom as the interstitial. The two may then cost less apart. Only the nearest neighbours are listed, so longer bonds may be left out."], "on_the_method": {"known_error": "This sort of defect wasn't checked systematically, but donors' levels deeper than 0.1 eV were 0.4 eV from measured ones on average, and anion vacancies' 0.6 eV; formation energies were 0.5 eV off for Schottky and Frenkel pairs, nearly all in halides, and a like calculation of neutral oxygen vacancies was 0.8 eV off."}}, "run_times": {"this_property": ["Our DFT code, r²SCAN single point, 2 runs (20 atoms): 11 s (24 k-points) and 19 s (72 k-points) on 4 vCPUs (AMD EPYC).", "Our DFT code, r²SCAN single point with band energies, 2 runs (20 atoms, 24 k-points): 7 s (bands at 16 k-points) and 10 s (bands at 44 k-points) on 16 vCPUs (AMD EPYC).", "Our DFT code, r²SCAN single point with band energies (20 atoms, 24 k-points, bands at 14 k-points): 16 s on 4 vCPUs (AMD EPYC).", "Our DFT code, HSE06 single point with band energies (20 atoms, 24 k-points, bands at 3 k-points): 2.4 min on 32 vCPUs (AMD EPYC).", "Our DFT code, r²SCAN single point with band energies (20 atoms, 54 k-points, bands at 4 k-points): 27 s on 4 vCPUs (AMD EPYC).", "Our DFT code, r²SCAN DFPT Γ-point phonons, permittivity and Born charges with their ground state (20 atoms, 36 k-points, 75-point k-mesh for the density and further k-points of its own for the field's response): 2.1 min on 16 vCPUs (AMD EPYC).", "Our DFT code, r²SCAN DFPT Γ-point phonons with their ground state (20 atoms, 96 k-points): 2.2 min on 16 vCPUs (AMD EPYC).", "pydefect, finite-size charge corrections, 34 runs: 2 to 3 s each on 4 vCPUs, summing to 75 s.", "Its runs, timed or not, include those on the perfect crystal, and any on an element, but not those behind its hull of competing phases."]}}